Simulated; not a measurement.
{"formula": "Pd7GeSb2", "space_group": "I4/mmm", "property": "electric field gradients and quadrupole couplings", "method": {"name": "r²SCAN", "program": "our DFT code", "known_error": "In our tests on 74 crystals, 83 quadrupole couplings of various elements lay typically 10% from the measured ones, and within 25% four times in five, though small ones can be far off."}, "notes": ["The gradients are for atoms at rest. Vzz is the tensor's principal value of largest size. A coupling is the size of eQVzz/h, for the isotope's tabulated quadrupole moment Q (Stone, IAEA, INDC(NDS)-0833, 2021). A site's number counts its element's sites in the structure's order.", "Spin–orbit coupling is left out, which can move the gradients at and beside Sb. In our tests it moved some heavy elements' by next to nothing, and Bi's in Bi₂Se₃ by over half."], "caution": "Some of these results are doubtful; see the notes after them.", "values": {"sites": {"Pd1": {"Vzz_1e21_V_per_m2": -7.05, "asymmetry": 0.0, "isotope": "105Pd", "quadrupole_coupling_size_MHz": 112, "highest_NQR_line_MHz": 33.7}, "Pd2": {"Vzz_1e21_V_per_m2": 5.56, "asymmetry": 0.0, "isotope": "105Pd", "quadrupole_coupling_size_MHz": 88.8, "highest_NQR_line_MHz": 26.6}, "Pd3": {"Vzz_1e21_V_per_m2": 4.89, "asymmetry": 0.77, "isotope": "105Pd", "quadrupole_coupling_size_MHz": 78.1, "highest_NQR_line_MHz": 21.5}, "Ge": {"Vzz_1e21_V_per_m2": -1.34, "asymmetry": 0.0, "isotope": "73Ge", "quadrupole_coupling_size_MHz": 6.34, "highest_NQR_line_MHz": 1.06}, "Sb": {"Vzz_1e21_V_per_m2": -10.5, "asymmetry": 0.0, "Vzz_axis": "along c", "isotope": "121Sb", "quadrupole_coupling_size_MHz": 138, "highest_NQR_line_MHz": 41.3}}}, "structure": {"cell": {"a": 3.967, "c": 22.135}, "sites": [["Pd", "2a", 0, 0, 0], ["Pd", "4d", 0, 0.5, 0.25], ["Pd", "8g", 0, 0.5, 0.086], ["Ge", "2b", 0, 0, 0.5], ["Sb", "4e", 0, 0, 0.1668]], "relaxed_in": "r²SCAN", "starting_structure": "a calculated one from the Alexandria database"}, "ground_state": {"method": "r²SCAN", "program": "our DFT code", "energy_above_hull_meV_per_atom": 93, "magnetic_order": "none"}, "notes_on_the_results": {"notes": ["By Löwdin's projections, Sb's p orbital along the axis of Vzz holds 1.20 electrons, and the two across it 1.08 each on average. These counts move charge from anions to cations, so they compare only between sites with like neighbours, and to about 0.03 electron. In our tests an imbalance of under 0.2 electron followed the gradient poorly.", "The gradient at Pd1, Pd2 and Pd3 is what is left of large parts that cancel. In our repeats of gradients over 0.3 × 10²¹ V/m² that passed our other checks, our DFT code's and VASP's sizes differed by over a quarter at 3 of 36 sites of Pd and 12 of 55 of Pt.", "At Pd1, Pd2, Pd3 and Ge, a coarser mesh of k-points may change the gradient by up to a quarter, or by 0.04 × 10²¹ V/m² where it is small."]}, "run_times": {"this_property": ["Our DFT code, r²SCAN single point with electric field gradients (10 atoms, 2,304 k-points): 18 s on 16 vCPUs (Intel Xeon).", "Our DFT code, r²SCAN single point with electric field gradients (10 atoms, 1,024 k-points): 44 s on 4 vCPUs (Intel Xeon).", "Our DFT code, r²SCAN single point (10 atoms, 675 k-points): 45 s on 4 vCPUs (Intel Xeon).", "Together these used 11 vCPU-minutes."]}}